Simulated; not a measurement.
{"formula": "MnPt5Ga", "space_group": "P4/mmm", "property": "magnetic ground state among collinear orders", "method": {"name": "r²SCAN", "program": "dft", "known_error": "On metals of V to Ni other than oxides and halides in our tests, it told rightly whether a magnet has a net moment or is an antiferromagnet in 82 of 96, made strong magnets' net moments 14% too large on average, and gave moments to 13 of 22 that have no magnetic order. Its competing phases and elements may have used any of our builds. Put on one zero, their energies agreed within 0.13 meV per atom in nine of ten, but about one magnetic run in fifty ended in another state."}, "notes": ["The moments are spins alone, and a site's is that within a sphere whose radius is about 0.4 of its atom's shortest bond.", "A label such as Pt1 counts that element's sites, in the structure's order.", "The values with spin–orbit coupling rest on a further run, with no atom moved and the spins started along c. All the others leave it out.", "Moments that are too large can reverse the polarisation's sign, as they do in iron.", "In our tests r²SCAN made most magnetic metals' net moments too large, a few by over half. A weak moment can be several times too large, and even a large one may not be real."], "caution": "Some of these results are doubtful; see the notes after them.", "values": {"magnetic_order": "ferromagnetic", "kind_of_order_is_decided_in_this_method": true, "net_moment_μB_per_formula_unit": 4.3, "magnetisation_T": 0.46, "site_moments_μB": {"Mn": 4.04, "Pt1": 0.13, "Pt2": 0.07, "Ga": -0.04}, "spin_polarisation_at_fermi_level_percent": -1, "with_spin_orbit": {"sizes_of_spin_moments_μB": {"Mn": 4.04}, "net_spin_moment_μB_per_formula_unit": 4.19}, "without_it_on_the_same_k_points": {"sizes_of_spin_moments_μB": {"Mn": 4.05}, "net_spin_moment_μB_per_formula_unit": 4.32}, "list_of_orders": [{"order": "parallel spins", "energy_meV_per_magnetic_atom": 0}, {"order": "spins opposed in none of the Mn–Mn pairs at 3.90 Å and half at 7.23 Å", "energy_meV_per_magnetic_atom": 14.4}, {"order": "spins opposed in half of the Mn–Mn pairs at 3.90 Å and none at 7.23 Å", "energy_meV_per_magnetic_atom": 34}, {"order": "spins opposed in none of the Mn–Mn pairs at 3.90 Å and all at 7.23 Å", "energy_meV_per_magnetic_atom": 37}, {"order": "spins opposed in all of the Mn–Mn pairs at 3.90 Å and all at 7.23 Å", "energy_meV_per_magnetic_atom": 78}]}, "structure": {"cell": {"a": 3.903, "c": 7.225}, "sites": [["Mn", "1a", 0, 0, 0], ["Pt", "1c", 0.5, 0.5, 0], ["Pt", "4i", 0, 0.5, 0.2735], ["Ga", "1d", 0.5, 0.5, 0.5]], "relaxed_in": "r²SCAN", "starting_structure": "a calculated one from the Alexandria database"}, "ground_state": {"method": "r²SCAN", "program": "dft", "energy_above_hull_meV_per_atom": 70}, "notes_on_the_results": {"notes": ["By their coarse meshes of k-points, the list's energies can be several meV off.", "The polarisation is averaged over about 0.1 eV, and is negative since it favours the minority spin.", "This is the lowest state found from seven collinear starts. The list's distances and energies, per Mn, are from rougher runs with fewer k-points, on the structure relaxed from parallel spins. With the two compared states relaxed and with the full k-points, the best other state lies 8.1 meV per Mn higher. The best other state turns over less often than the simplest orders do, as with two layers up and two down, or unevenly, as with one spin in four. Against parallel spins, the lowest of the simplest lies at +31 meV per Mn with the full k-points. The list leaves out further states, from +43 up."]}}